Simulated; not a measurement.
{"material": "amorphous SiO₂/largely crystalline HfO₂ with an oxide layer of 75% Al and 25% Te", "family": "dipole layers between amorphous silica and largely crystalline hafnia", "design": {"dopant": "Al", "codopant": "Te", "share": 25}, "added_cations_1e14_per_cm2": {"Al": 5.44, "Te": 1.81}, "method": "Learned potentials made this structure. NEP89 quenched the two films, and PET-MAD relaxed them, and then, with every mass set to 25 u, melted the middle of the stack at 5000 K, held it at 3200 K for 4.5 ps, cooled it to 1400 K in 9 ps and then to 100 K, and relaxed it. r²SCAN at 500 eV (PAW, Γ point, dipole correction) then relaxed it for up to 12 steps, towards 0.12 eV/Å. Atoms tagged 0 stayed where the potentials put them, and those tagged 2 moved as one body. The undoped stacks' and crystalline oxides' values were calculated beforehand in the DFT code, with the same PAW files. A threshold shift is the vacuum step of a blank, which is the same stack with a layer of HfO₂, less this stack's.", "check_against_measurements": "This method missed its check: for six elements, differences between mean shifts were 0.32 V off, where 0.25 was allowed and predicting no change gives 0.44. That supports a large change's direction, and not its size. The other quantities are unchecked. Measured with Al alone, in other stacks: +40 mV for each 10¹⁴/cm² (Suarez-Segovia et al., IEEE Electron Device Letters), and +0.12 V for 0.56 nm of its oxide (Zheng et al., IEEE Transactions on Electron Devices, 2022). No measured shift was compared for Te.", "limits": "There is no silicon channel, gate metal or fixed charge, and the layer was put at the interface by hand. The potentials have no explicit long-range electrostatics. PET-MAD's energies favour large dipoles more than r²SCAN's do, so it probably exaggerates differences between layers. The slab's free faces can set its gap. The melt's height is fixed by an assumed volume for each oxide, which the added thickness mostly repeats.", "note": "This is one small glass. Its step scatters from glass to glass by 0.6 to 1.2 V, depending on the layer, so only the mean of many is a prediction. A state's shares are as the DFT code divides it among the atoms, and another division would give other shares.", "zero_of_the_shifts": "The blank only adds HfO₂ to HfO₂, which should shift nothing, yet its vacuum step lies 0.26 ± 0.05 V from that of the stack with no layer, for an unknown cause. So the zero of these shifts is unsure by about that much, and those from the blank were mostly more negative than the measured ones. This layer's mean shift is negative from the blank and positive from the stack with no layer, so the calculation doesn't show which way it moves a threshold.", "threshold_shift_of_all_cells_V": {"mean": -0.056, "standard_error": 0.079, "cells": 127, "mean_from_the_stack_with_no_layer": 0.21}, "r2SCAN": {"vacuum_step_hafnia_less_silica_eV": -0.935, "slab_gap_eV": 3.674, "highest_filled_state_shares": {"O": 0.95, "Si": 0.0, "Hf": 0.05, "Al": 0.0, "Te": 0.0}, "lowest_empty_state_shares": {"O": 0.45, "Si": 0.01, "Hf": 0.05, "Al": 0.02, "Te": 0.47}, "threshold_shift_V": -0.683, "largest_force_left_eV_per_angstrom": 0.113, "dopants": {"Al": {"effective_coordination_number": 4.04, "oxygen_bond_angstrom": 1.797, "share_of_its_oxygens_on_Si": 0.35, "share_of_its_oxygens_on_Hf": 0.55}, "Te": {"effective_coordination_number": 3.11, "oxygen_bond_angstrom": 1.92, "share_of_its_oxygens_on_Si": 0.0, "share_of_its_oxygens_on_Hf": 0.83}}, "Si_O_Si_bridges": 43, "oxygens_on_one_Si": 10, "O_O_bonds": 0}, "structure_from_the_learned_potentials": {"cell_angstrom": [10.5, 10.5, 29.0], "elements": "O O O O O O Si Si O Si Si O Si Si O O O Si O O O O O Si O Si O O O O O O Si O O Si Si Si O Si O O O O Si O O O Si O O Si Si Si O Si O O O Si O Si O O O Si O O O Si O O O Hf O Hf O O Hf O O O O O Hf Hf O O O O O O Hf O Hf O O O O Hf O O O O O O Hf Hf Hf Hf O O Hf O O O Hf Hf O O O Hf O O O Hf Hf Hf O Hf O O O Hf Hf O O Hf O O O O O Hf O Al O Al Te Al Te O Al Al O O O O O O O O Al O O", "tags": "010010110101110000001111100001100101110110010101000011100010001111111111211221122212122212112112111122211112121122222122212122222121121112112111111111111111111111111", "positions_angstrom": [[6.141, 8.973, 7.419], [9.457, 4.991, 15.161], [9.391, 1.949, 9.179], [10.166, 5.298, 6.373], [1.134, 8.067, 10.113], [6.963, 2.756, 8.532], [8.346, 3.196, 9.306], [10.395, 8.18, 13.442], [1.742, 6.793, 5.601], [4.712, 8.625, 10.472], [8.683, 5.002, 6.979], [8.839, 0.379, 11.205], [9.562, 5.162, 13.555], [1.558, 1.755, 16.482], [5.403, 3.307, 6.574], [3.148, 7.397, 7.778], [1.824, 9.548, 8.102], [3.17, 6.574, 6.373], [3.683, 3.306, 8.552], [4.172, 9.455, 9.168], [5.704, 9.512, 11.392], [8.115, 5.112, 12.869], [9.057, 9.004, 13.007], [3.189, 3.601, 10.097], [5.456, 7.264, 10.097], [0.199, 6.823, 6.123], [8.494, 9.266, 6.695], [4.538, 7.1, 5.645], [6.724, 8.22, 5.124], [3.705, 2.234, 10.8], [10.452, 3.96, 12.866], [7.877, 6.436, 6.758], [0.592, 8.653, 8.689], [1.677, 3.794, 10.738], [10.077, 9.801, 9.172], [9.035, 0.423, 9.624], [1.977, 8.852, 11.273], [5.538, 10.215, 12.844], [7.638, 0.006, 8.933], [7.221, 4.098, 11.984], [2.45, 4.388, 13.332], [3.407, 5.007, 6.625], [8.854, 4.558, 8.553], [3.437, 8.182, 11.38], [5.357, 8.448, 6.062], [2.123, 6.067, 15.518], [4.016, 9.436, 6.404], [1.388, 4.981, 18.444], [8.147, 7.855, 5.913], [7.968, 3.675, 6.294], [6.979, 1.038, 6.586], [7.304, 10.127, 7.407], [3.002, 1.196, 11.824], [5.245, 5.676, 10.042], [4.254, 0.724, 12.748], [4.506, 4.257, 7.54], [0.11, 7.644, 7.525], [5.345, 5.358, 8.454], [6.505, 3.089, 13.007], [3.329, 9.028, 7.853], [9.567, 7.525, 5.145], [6.842, 2.643, 6.922], [8.147, 3.328, 10.893], [1.012, 2.982, 15.428], [2.25, 10.448, 11.087], [8.647, 0.085, 12.753], [3.834, 5.035, 10.508], [1.222, 8.674, 12.683], [6.304, 5.024, 11.041], [1.463, 3.574, 12.361], [7.058, 0.362, 13.18], [1.813, 1.982, 12.615], [10.314, 3.608, 23.874], [3.412, 9.276, 18.543], [1.741, 2.473, 17.943], [10.312, 10.298, 22.349], [5.063, 9.18, 22.062], [6.777, 5.38, 20.223], [5.131, 6.585, 19.722], [5.062, 6.458, 21.862], [5.063, 3.928, 22.052], [6.811, 3.609, 23.872], [3.267, 2.588, 20.062], [8.562, 9.183, 22.056], [5.142, 1.536, 19.723], [6.812, 5.047, 22.343], [10.315, 6.414, 23.814], [10.31, 1.165, 23.826], [6.863, 2.528, 19.745], [1.562, 9.178, 22.057], [10.257, 5.299, 20.3], [3.355, 5.278, 20.208], [1.562, 7.706, 23.446], [3.354, 0.036, 20.192], [3.181, 3.973, 18.592], [8.563, 3.933, 22.06], [10.482, 2.654, 19.943], [3.16, 7.762, 19.86], [9.229, 5.473, 18.082], [6.775, 9.391, 18.572], [5.07, 1.207, 21.865], [8.562, 6.46, 21.86], [3.31, 8.854, 23.876], [3.595, 3.915, 16.052], [6.262, 3.882, 15.735], [7.072, 7.855, 19.816], [8.268, 4.336, 16.651], [1.562, 2.459, 23.451], [8.489, 6.443, 19.718], [5.062, 7.707, 23.449], [4.33, 5.592, 17.992], [9.068, 3.033, 17.995], [10.315, 5.045, 22.343], [3.313, 6.412, 23.818], [1.567, 6.455, 21.86], [10.311, 8.855, 23.873], [3.312, 10.292, 22.348], [10.261, 9.413, 18.516], [6.812, 6.415, 23.817], [6.813, 8.856, 23.875], [8.564, 1.213, 21.865], [1.6, 1.358, 19.798], [1.564, 3.926, 22.056], [6.766, 5.541, 17.506], [3.314, 3.606, 23.873], [3.314, 5.044, 22.343], [8.562, 7.71, 23.445], [5.064, 2.461, 23.447], [3.315, 1.164, 23.817], [8.613, 1.674, 19.685], [1.559, 1.206, 21.868], [6.678, 0.04, 20.219], [10.209, 7.824, 19.732], [6.813, 10.298, 22.35], [1.915, 7.891, 15.944], [10.346, 0.072, 20.193], [1.445, 7.893, 17.843], [8.563, 2.46, 23.451], [6.497, 9.422, 16.431], [3.021, 1.242, 16.05], [6.817, 1.166, 23.825], [3.538, 9.07, 16.33], [8.586, 8.248, 17.492], [1.472, 6.618, 19.709], [9.609, 0.98, 13.636], [2.202, 4.387, 15.037], [5.127, 8.096, 18.366], [4.401, 2.336, 16.331], [7.947, 8.4, 15.658], [4.957, 10.039, 15.682], [5.333, 5.562, 16.276], [5.032, 0.111, 18.178], [6.728, 2.436, 14.599], [10.303, 4.138, 18.863], [0.24, 8.429, 15.02], [1.578, 10.361, 18.346], [5.201, 9.298, 14.111], [10.197, 6.608, 13.191], [8.56, 0.109, 18.37], [4.728, 2.718, 18.004], [8.329, 2.531, 15.382], [5.525, 1.329, 15.403], [9.929, 1.879, 15.057], [0.242, 0.83, 16.265], [7.12, 6.803, 15.294]]}, "structure_after_r2SCAN": {"cell_angstrom": [10.5, 10.5, 29.0], "elements": "O O O O O O Si Si O Si Si O Si Si O O O Si O O O O O Si O Si O O O O O O Si O O Si Si Si O Si O O O O Si O O O Si O O Si Si Si O Si O O O Si O Si O O O Si O O O Si O O O Hf O Hf O O Hf O O O O O Hf Hf O O O O O O Hf O Hf O O O O Hf O O O O O O Hf Hf Hf Hf O O Hf O O O Hf Hf O O O Hf O O O Hf Hf Hf O Hf O O O Hf Hf O O Hf O O O O O Hf O Al O Al Te Al Te O Al Al O O O O O O O O Al O O", "tags": "010010110101110000001111100001100101110110010101000011100010001111111111211221122212122212112112111122211112121122222122212122222121121112112111111111111111111111111", "positions_angstrom": [[6.141, 8.973, 7.419], [9.431, 4.99, 15.12], [9.391, 1.949, 9.179], [10.166, 5.298, 6.373], [1.128, 8.058, 10.108], [6.963, 2.756, 8.532], [8.343, 3.194, 9.305], [10.34, 8.141, 13.406], [1.742, 6.793, 5.601], [4.688, 8.617, 10.478], [8.683, 5.002, 6.979], [8.808, 0.385, 11.199], [9.515, 5.144, 13.512], [1.49, 1.733, 16.461], [5.403, 3.307, 6.574], [3.148, 7.397, 7.778], [1.824, 9.548, 8.102], [3.17, 6.574, 6.373], [3.683, 3.306, 8.552], [4.172, 9.455, 9.168], [5.672, 9.506, 11.396], [8.056, 5.095, 12.853], [9.016, 8.966, 12.942], [3.149, 3.602, 10.082], [5.43, 7.255, 10.103], [0.199, 6.823, 6.123], [8.494, 9.266, 6.695], [4.538, 7.1, 5.645], [6.724, 8.22, 5.124], [3.661, 2.237, 10.786], [10.386, 3.926, 12.823], [7.877, 6.436, 6.758], [0.592, 8.653, 8.689], [1.629, 3.779, 10.708], [10.077, 9.801, 9.172], [9.034, 0.421, 9.626], [1.954, 8.839, 11.282], [5.494, 10.214, 12.842], [7.638, 0.006, 8.933], [7.17, 4.071, 11.976], [2.373, 4.396, 13.301], [3.407, 5.007, 6.625], [8.854, 4.558, 8.553], [3.414, 8.171, 11.384], [5.357, 8.448, 6.062], [2.055, 6.04, 15.525], [4.016, 9.436, 6.404], [1.286, 4.973, 18.443], [8.147, 7.855, 5.913], [7.968, 3.675, 6.294], [6.979, 1.038, 6.586], [7.304, 10.127, 7.407], [2.967, 1.195, 11.81], [5.202, 5.669, 10.042], [4.227, 0.742, 12.728], [4.506, 4.257, 7.54], [0.11, 7.644, 7.525], [5.345, 5.358, 8.454], [6.471, 3.048, 12.994], [3.329, 9.028, 7.853], [9.567, 7.525, 5.145], [6.842, 2.643, 6.922], [8.112, 3.337, 10.881], [0.961, 2.955, 15.394], [2.223, 10.434, 11.086], [8.606, 0.052, 12.739], [3.767, 5.056, 10.471], [1.186, 8.65, 12.683], [6.215, 4.981, 11.059], [1.406, 3.56, 12.33], [7.023, 0.32, 13.178], [1.776, 1.976, 12.596], [10.182, 3.641, 23.854], [3.286, 9.282, 18.526], [1.658, 2.466, 17.914], [10.18, 10.332, 22.328], [4.931, 9.213, 22.041], [6.65, 5.399, 20.192], [5.01, 6.598, 19.712], [4.93, 6.491, 21.842], [4.931, 3.962, 22.032], [6.678, 3.642, 23.851], [3.146, 2.612, 20.054], [8.43, 9.217, 22.036], [5.025, 1.545, 19.703], [6.68, 5.08, 22.322], [10.183, 6.448, 23.794], [10.178, 1.198, 23.805], [6.751, 2.529, 19.74], [1.429, 9.212, 22.037], [10.123, 5.31, 20.275], [3.25, 5.305, 20.173], [1.43, 7.739, 23.425], [3.237, 0.057, 20.163], [3.082, 3.982, 18.577], [8.431, 3.967, 22.039], [10.382, 2.675, 19.928], [3.018, 7.783, 19.847], [9.157, 5.485, 18.042], [6.651, 9.405, 18.552], [4.938, 1.241, 21.844], [8.43, 6.494, 21.839], [3.177, 8.888, 23.856], [3.543, 3.899, 16.007], [6.208, 3.89, 15.714], [6.971, 7.869, 19.776], [8.216, 4.352, 16.613], [1.43, 2.493, 23.43], [8.368, 6.451, 19.682], [4.93, 7.741, 23.428], [4.288, 5.562, 17.958], [8.965, 3.041, 17.981], [10.182, 5.078, 22.322], [3.181, 6.445, 23.797], [1.435, 6.489, 21.839], [10.179, 8.889, 23.852], [3.18, 10.326, 22.327], [10.134, 9.424, 18.499], [6.68, 6.448, 23.796], [6.681, 8.89, 23.854], [8.431, 1.246, 21.844], [1.486, 1.374, 19.777], [1.432, 3.96, 22.035], [6.722, 5.567, 17.446], [3.182, 3.639, 23.852], [3.181, 5.078, 22.322], [8.43, 7.744, 23.424], [4.932, 2.494, 23.426], [3.183, 1.197, 23.797], [8.505, 1.691, 19.667], [1.426, 1.239, 21.847], [6.531, 0.043, 20.199], [10.081, 7.832, 19.698], [6.681, 10.332, 22.329], [1.816, 7.857, 15.935], [10.219, 0.094, 20.171], [1.338, 7.881, 17.825], [8.431, 2.494, 23.431], [6.365, 9.398, 16.42], [2.961, 1.218, 16.046], [6.685, 1.199, 23.804], [3.424, 9.052, 16.304], [8.485, 8.273, 17.45], [1.346, 6.63, 19.684], [9.569, 0.932, 13.632], [2.141, 4.373, 15.01], [5.0, 8.104, 18.372], [4.329, 2.324, 16.325], [7.845, 8.464, 15.634], [4.835, 10.042, 15.677], [5.276, 5.553, 16.253], [4.91, 0.116, 18.139], [6.67, 2.432, 14.602], [10.193, 4.148, 18.848], [0.139, 8.367, 14.996], [1.453, 10.364, 18.329], [5.117, 9.313, 14.105], [10.161, 6.575, 13.11], [8.434, 0.125, 18.358], [4.633, 2.721, 17.994], [8.278, 2.528, 15.358], [5.461, 1.333, 15.393], [9.872, 1.86, 15.031], [0.172, 0.813, 16.24], [7.081, 6.857, 15.242]]}, "run_times": ["melt and quench of 2 cells with the learned potential PET-MAD, 64 runs (165 atoms): 1,908 to 4,987 s each on 4 vCPUs (AMD EPYC, Intel Xeon).", "r²SCAN relaxation, 128 runs (165 atoms): 108 to 736 s each on 16 vCPUs (AMD EPYC, Intel Xeon).", "HSE06 single point, 4 runs (165 atoms): 373 to 729 s each on 16 vCPUs (AMD EPYC, Intel Xeon)."]}